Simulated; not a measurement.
{"formula": "ScI3", "space_group": "R-3", "property": "point defect", "of": {"defect": "V on Sc's site"}, "method": {"name": "r²SCAN+rVV10 supercell at one k-point, searched from several starting structures in PBEsol, corrected for its size, and set against HSE06's band edges", "program": "VASP 6.6.1, with our DFT code for the band edges and the permittivity, and pydefect 0.10.1 for the correction", "known_error": "Twenty-nine levels of Ti to Cu, nearly all in tetrahedral semiconductors, were 0.2 eV from measured ones on average, but both in gaps of over 3.5 eV were 0.8 too high; formation energies were 0.5 eV off for Schottky and Frenkel pairs, nearly all in halides, and a like calculation of neutral oxygen vacancies was 0.8 eV off."}, "notes": ["Charges from +2 to −2 were calculated, in a supercell of 48 atoms whose images lie 12.9 Å apart. There, at one mean-value k-point, away from Γ, VASP relaxed 28 defect structures with PBEsol, and then, with r²SCAN+rVV10, the best at each charge that the defect held. A relaxation stops, often at its first step in the second functional, once it is predicted to gain under 4 meV more in the first or 8 meV in the second, and that gain is counted. One that runs out of steps may have up to 50 meV left. The size correction (after Kumagai and Oba) uses a static permittivity of 5.0 to 10.1 by axis.", "Where V has a partly filled d or f shell, its levels are less sure, since r²SCAN misplaces such a shell.", "The remaining notes are on the crystal's structure and ground state.", "The gap of a halide in r²SCAN+rVV10 is typically 25 to 35% too narrow, by our tests.", "With spin–orbit coupling a gap in r²SCAN+rVV10 is usually too narrow, so it needn't be nearer the real one than the gap without."], "caution": "Some of these results are doubtful; see the notes after them.", "structure": {"cell": {"a": 7.173, "c": 20.402}, "sites": [["Sc", "6c", 0, 0, 0.1664], ["I", "18f", 0.0007, 0.3459, 0.4182]], "relaxed_in": "r²SCAN+rVV10", "starting_structure": "a calculated one from the Materials Cloud three-dimensional crystals database, as copied in the data set Massive Atomic Diversity"}, "values": {"host_band_gap_eV": 3.04, "stable_charges": [1, 0, -1], "transition_levels": [{"charges": "+1/0", "above_valence_band_eV": 0.26, "below_conduction_band_eV": 2.78}, {"charges": "0/-1", "above_valence_band_eV": 1.47, "below_conduction_band_eV": 1.57}], "formation_energy_with_fermi_level_at_valence_band_top_eV": {"+2": 1.17, "+1": 0.67, "0": 0.93, "-1": 2.4}, "formation_energy_with_fermi_level_in_mid_gap_eV": 0.88, "growth_for_these_energies": {"favours_the_defect": "most", "chemical_potentials_from_elements_at_0_K_eV": {"V": -0.44, "Sc": -2.57}, "in_equilibrium_with": ["I₂ gas at 1000 K and 1 bar", "solid VI₂ from the Materials Project"]}, "unpaired_electrons": {"+1": 1, "0": 2, "-1": 3}, "capture_of_a_carrier": {"charge_before": 0, "captures": "electron", "zero_phonon_line_eV": 1.57, "relaxation_energy_eV": 0.28, "mean_phonon_energy_meV": 20, "huang_rhys_factor": 13.9, "classical_barrier_to_nonradiative_capture_eV": 1.47, "emission_peak_if_radiative_eV": 1.29, "emission_width_at_300_K_eV": 0.29}}, "ground_state": {"method": "r²SCAN+rVV10", "program": "our DFT code", "energy_above_hull_meV_per_atom": 0, "magnetic_order": "none"}, "notes_on_the_results": {"notes": ["Aligned by the mean electrostatic potential, HSE06's valence-band top lies 0.31 eV below r²SCAN+rVV10's, and its conduction-band bottom 0.40 eV above r²SCAN+rVV10's, whose gap is 2.33 eV with the supercell's settings. These values leave out spin–orbit coupling, which narrows the ground state's gap by 0.35 eV. Unless it is said below, a deep level stays put while those edges move, so its depth changes by that edge's shift.", "At a charge of +1, with one unpaired electron and 75% of the atoms' spin on one V, it has 6 I at 2.74 Å, where Sc had 6 I at 2.88 Å. At a charge of 0, with two unpaired electrons and 92% of the atoms' spin on one V, it has 6 I at 2.79 Å, where Sc had 6 I at 2.88 Å. At a charge of −1, with three unpaired electrons and 95% of the atoms' spin on one V, it has 6 I at 2.85 Å, where Sc had 6 I at 2.88 Å.", "At a charge of 0 the defect can capture an electron from the conduction-band bottom, which frees 1.57 eV. The atoms then move, by 2.5 amu^½ Å in mass-weighted distance, and give 0.28 eV to phonons, so the emission peaks at 1.29 eV. Of that relaxation, 0.12 eV is the correction for the cell's size, mostly for the ions' polarisation beyond it. The motion and its forces are only those within the cell. By the forces that set off that motion, the phonons' mean energy is 20 meV, and so the Huang–Rhys factor is 14. That makes the band 0.18 eV wide at half its height in the cold, and 0.29 eV at 300 K. The two states' parabolas cross 1.5 eV up, which is the classical barrier to capture without light. Any error in HSE06's gap passes into these energies. Stiff modes rule the phonons' mean energy, so the Huang–Rhys factor is a lower bound. This isn't the light of a transition within V's own d or f shells, which wasn't calculated. The electron is taken from its band's edge, though by this method it first traps itself in this crystal, by 0.18 eV, which would lower the zero-phonon line by as much. In our tests in GaN, this method's emission peaks were 0.15 to 0.9 eV too low.", "With the Fermi level at the valence-band top, the formation energy is 7.72 eV at a charge of −2. By these runs that charge is never stable, and in a larger cell the defect may not keep it.", "I₂ is taken as no richer than at 1000 K and 1 bar, and all else is at 0 K. With the Fermi level less than 0.64 eV below the conduction-band bottom its energy is below zero, so it would form until it had pushed the Fermi level back.", "At a charge of +2, where it isn't stable, the last carriers may be the band's own, which only so small a cell holds near the defect. The level (+1/0) lies inside r²SCAN's own valence band, and would leave the gap if it moved with that edge to HSE06's. Only the nearest neighbours are listed, so longer bonds may be left out. HSE06 often makes so wide a gap too narrow, by a few tenths of an eV or, in the widest, by over 2 eV, so levels may lie further from one edge or both than is given, and one just inside the true gap may be missed. The edges' error also passes into the formation energies of charged states, and of those with a shallow or localised carrier."]}, "run_times": {"this_property": ["Our DFT code, r²SCAN single point, 2 runs (8 atoms): 8 s (50 k-points) and 11 s (162 k-points) on 4 vCPUs (AMD EPYC).", "Our DFT code, r²SCAN single point with band energies, 3 runs (8 atoms, 50 k-points): from 12 s (bands at 19 k-points) to 16 s (bands at 41 k-points) on 4 vCPUs (AMD EPYC), summing to 41 s.", "Our DFT code, HSE06 single point with band energies (8 atoms, 50 k-points, bands at 3 k-points): 2.4 min on 16 vCPUs (Intel Xeon).", "Our DFT code, r²SCAN single point with band energies (8 atoms, 4×4×4 k-mesh, bands at 4 k-points): 8 s on 4 vCPUs (Intel Xeon).", "Our DFT code, r²SCAN DFPT Γ-point phonons, permittivity and Born charges with their ground state (8 atoms, 4×4×4 k-mesh, further k-points of its own for the field's response): 45 s on 16 vCPUs (Intel Xeon).", "pydefect, finite-size charge corrections, 28 runs: 1 to 4 s each on 4 vCPUs, summing to 66 s.", "Its runs, timed or not, include those on the perfect crystal, and any on an element, but not those behind its hull of competing phases."]}}